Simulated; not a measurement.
{"formula": "MoPt9In2", "space_group": "P4/mmm", "property": "orbital make-up of the electronic states", "method": {"name": "r²SCAN, with Löwdin's projections of the states", "program": "our DFT code", "known_error": "In our tests on 61 crystals, our DFT code and VASP agreed within 0.05 eV on a centre and 1 point on a share nine times in ten, but another choice of orbitals often changes a share by 10 to 60% of itself, and typically moves a centre by 0.1 eV, or by 0.3 for an early metal's d and 0.7 for a metal's p."}, "notes": ["Our DFT code projects the states on free atoms' orbitals, made orthogonal by Löwdin's method, and our own script averages over energy, so counts and shares are approximate.", "A shell's centre is the mean energy of the middle 80% of its filled states, over all its element's atoms, and its marks are the means around their 10% and 90% points. Its count includes its share of the bonds, so a formally empty shell has one too.", "Energies are from the Fermi level, and states are counted down to −12 eV, or −17 for Mo 4d, In 5s and In 5p. A shell may have gaps between its marks, so its centre is a mean and needn't be a level. Weight in a distant band can pull a mark far out, and the centre too.", "Densities of states are of both spins, and are converged to about 5%, except beside narrow peaks and in dips. Those at the Fermi level are averaged over about 0.1 eV, so beside a steep edge they take in its tail.", "The rest of the states lies in shells that aren't named, such as most elements' outer s, or in no orbital, as between the atoms. Most metals' empty p shells aren't projected on, so their neighbours' counts and shares take in part of that weight.", "These states are calculated without spin–orbit coupling, which would split In 5p and Pt 5d.", "The remaining notes are on the crystal's structure and ground state.", "r²SCAN can give a metal moments that are too large, or that the real one lacks, and can choose the wrong order."], "caution": "The crystal's structure or ground state is in some doubt; see the notes after the results.", "structure": {"cell": {"a": 3.987, "c": 11.985}, "sites": [["Mo", "1a", 0, 0, 0], ["Pt", "1c", 0.5, 0.5, 0], ["Pt", "2e", 0, 0.5, 0.5], ["Pt", "2h", 0.5, 0.5, 0.3292], ["Pt", "4i", 0, 0.5, 0.1573], ["In", "2g", 0, 0, 0.3341]], "relaxed_in": "r²SCAN", "starting_structure": "a calculated one from the Alexandria database"}, "values": {"filled_shells": {"Mo 4d": {"electrons_per_atom": 5.0, "centre_eV": -3.63, "lower_mark_eV": -6.6, "upper_mark_eV": -0.6}, "Pt 5d": {"electrons_per_atom": 9.0, "centre_eV": -3.53, "lower_mark_eV": -6.0, "upper_mark_eV": -1.1}, "In 5s": {"electrons_per_atom": 1.2, "centre_eV": -6.62, "lower_mark_eV": -9.4, "upper_mark_eV": -1.1}, "In 5p": {"electrons_per_atom": 2.1, "centre_eV": -4.86, "lower_mark_eV": -7.8, "upper_mark_eV": -1.8}}, "states_at_the_fermi_level_per_eV_per_atom": 0.44, "mean_states_per_eV_per_atom_in_ranges_from_the_fermi_level": {"−1.5 to 0 eV": 0.77, "−0.3 to 0 eV": 0.61, "0 to 0.3 eV": 0.43, "0 to 1.5 eV": 0.59}, "shares_at_the_fermi_level_percent": {"Pt 5d": 75, "Mo 4d": 16, "In 5p": 3, "In 5s": 1, "the rest": 4}, "states_at_the_fermi_level_per_eV_per_atom_of_its_element": {"Mo 4d": 0.83, "Pt 5d": 0.44, "In 5s": 0.031, "In 5p": 0.092}}, "ground_state": {"method": "r²SCAN", "program": "our DFT code", "energy_above_hull_meV_per_atom": 0, "magnetic_order": "antiferromagnetic", "kind_of_order_is_decided_in_this_method": false}, "notes_on_the_results": {"notes": ["Within 1.5 eV of the Fermi level the density of states, per eV and atom and averaged over about 0.1 eV, is highest (1.19) at the lower end of that range. Within 1.5 eV of the Fermi level it is lowest (0.41) at +1.45 eV.", "The remaining notes are on the crystal's structure and ground state.", "The magnetic order is undecided, since the lowest states are too close to rank with confidence."]}, "run_times": {"this_property": ["Our DFT code, r²SCAN single point with density of states (24 atoms, 243 k-points, 867-point k-mesh for the density of states, spin-polarised): 92 s on 16 vCPUs (AMD EPYC)."]}}